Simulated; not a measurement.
{"formula": "LiBaF3", "space_group": "Pm-3m", "property": "relaxed structure and ground state", "method": {"name": "r²SCAN0", "program": "dft", "in_general": "The crystal is relaxed with density functional theory in a plane-wave PAW code, using r²SCAN0, a hybrid of r²SCAN with a quarter of exact exchange, with spin. DFT starts from a learned potential's guess (PET-MAD or PET-OMat) where that lies near the starting structure, and from the starting structure too where the guess goes far. A few collinear magnetic orders are tried wherever a moment survives, and the relaxation keeps the starting symmetry unless such an order lowers it. All this is at 0 K, for perfectly ordered crystals, without zero-point energy, spin–orbit coupling, a Hubbard U or long-range dispersion forces. Here r²SCAN relaxes each crystal first and searches its magnetic orders. r²SCAN0 then relaxes it again on a coarser k-mesh, and its energy is corrected to the usual mesh by the change that r²SCAN shows between the two. In HSE06, where we tested it, that leaves an error of about 2 meV per atom in an insulator, and up to 20 in a metal. Where both functionals give a crystal no moments and a gap of over 0.15 eV, and r²SCAN shows that the coarser mesh displaces its structure, that is corrected in the same way."}, "values": {"volume_Å3_per_atom": 12.43, "density_g_per_cm3": 5.38, "formation_energy_eV_per_atom": -3.882, "band_gap_eV": 10.0, "least_direct_gap_eV": 10.0, "magnetic_order": "none"}, "structure": {"cell": {"a": 3.962}, "sites": [["Li", "1a", 0, 0, 0], ["Ba", "1b", 0.5, 0.5, 0.5], ["F", "3d", 0.5, 0, 0]], "relaxed_in": "r²SCAN0", "starting_structure": "a calculated one from the Materials Project", "before_relaxation": {"space_group": "Pm-3m", "cell": {"a": 3.989}, "sites": [["Li", "1a", 0, 0, 0], ["Ba", "1b", 0.5, 0.5, 0.5], ["F", "3d", 0.5, 0, 0]]}}, "notes_on_the_results": {"notes": ["Relaxed LiBaF₃: space group Pm-3m, 5 atoms in the primitive cell, 12.43 Å³ per atom, 5.38 g/cm³", "Neighbours: Li has 6 F at 1.98 Å [LiF₆ octahedron]. Ba has 12 F at 2.80 Å [BaF₁₂ cuboctahedron]. F has 2 Li at 1.98 Å (180° apart) and 4 Ba at 2.80 Å. The shortest Li–Ba distance is 3.43 Å, Li–Li 3.96 Å and Ba–Ba 3.96 Å.", "Formation energy: −3.882 eV per atom, from bcc Li (space group Im-3m), bcc Ba (space group Im-3m) and F₂ molecules.", "Magnetism: no moments.", "r²SCAN had relaxed the crystal to 12.62 Å³ per atom.", "Band gap (r²SCAN0): 10.00 eV, direct, at Γ. On this structure r²SCAN's gap is 7.43 eV, and direct."]}, "run_times": {"this_calculation": ["r²SCAN single point, 4 runs (5 atoms): from 2 s (54 k-points) to 3 s (686 k-points) on 4 vCPUs (AMD EPYC), summing to 11 s.", "r²SCAN relaxation (5 atoms, 128 k-points, 5 steps): 3 s on 4 vCPUs (AMD EPYC).", "r²SCAN0 relaxation (5 atoms, 54 k-points, 6 steps): 21 s on 16 vCPUs (Intel Xeon).", "r²SCAN single point with band energies, 2 runs (5 atoms, 128 k-points): 3 s (bands at 44 k-points) and 4 s (bands at 2 k-points) on 4 vCPUs (AMD EPYC).", "r²SCAN0 single point with band energies (5 atoms, 5×5×5 k-mesh, bands at 1 k-point): 7 s on 16 vCPUs (Intel Xeon).", "Together these used 8.9 vCPU-minutes."]}}